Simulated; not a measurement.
{"property": "binding of a point defect to a dislocation", "host": "Si", "host_structure": "diamond-cubic", "dislocation": "Lomer edge dislocation", "burgers_vector": "1/2⟨110⟩, 3.85 Å long", "line": "⟨110⟩", "glide_plane": "{001}", "form": "5/7 ring (rings as seen along the line)", "defect": "interstitial He", "series": ["Interstitials at the Lomer edge dislocation in Si, by defect", "Interstitial He at the dislocations of Si, by dislocation", "Interstitial He at the Lomer edge dislocation in diamond-cubic elements, by host"], "definition": "The defect's energy in the perfect crystal less that at its best place found at the core, each over the same cell without it, so that a positive value means attraction. The defect is defined by the atoms added and removed, and may take any shape. The main value has the Fermi level at the middle of each method's own gap, and on each side the charge that HSE06 makes stable there, among those found. The cores' own bands keep their filling.", "cell": "A periodic cell of 560 atoms, 15.4 Å long along the line, has two straight dislocations of opposite sign. Each lies 19 Å from the nearest other, and the cell was strained to cancel its mean stress, except along the line. One dislocation takes the defect.", "method": "Plane-wave PAW DFT in our DFT code, at 0 K, with no vibrations or spin–orbit coupling. Every run has a cutoff of 330 eV (the middle of its fade, and below the program's default for many elements) and Gaussian smearing of 0.01 eV. r²SCAN relaxed the structures, at its own lattice. The values in HSE06 and a dielectric-dependent r²SCAN hybrid (8.5% exact exchange, which is 1/ε∞ in r²SCAN) are single points on those. Each supercell's energy follows our DFT code's search for lower electronic states, magnetic ones included. The reference is a perfect supercell of 576 atoms with the same length along the line. Forces are under 0.02 eV/Å, at the k-point (¼, ¼, ¼). Charged cells have Kumagai and Oba's correction, with r²SCAN's static permittivity (a mean of 11.7), and the two cells are aligned by the potential at the atoms farthest from the cores. A charge counts only where our own test finds its carriers bound to the defect, and not spread through the cell or along a core. A carrier that only a hybrid's own relaxation would trap is missed.", "search": "At the core the learned potential PET-MAD made 96 relaxations, from unlike hollows and other places and from random leaps. At each charge of the main search another learned potential relaxed 76 starts. DFT relaxed 6 structures: the lowest of those, and at other charges its own lowest. The perfect crystal was searched likewise, with 2 in DFT.", "known_errors": "This kind of calculation missed its small check against measurements. In Si, r²SCAN binds neutral O 44% and neutral B 90% more strongly than measured, and neutral Au 53% more weakly, though measurements average over sites. A weaker check of sites, mostly against images of nitride alloys, passed with 9 of 10: in eight cases in GaN, AlN and diamond (four from one experiment) r²SCAN puts the solute on the observed side of the core, as its size alone would, and in GaN it picks the dislocation that gathers more Al, but not the one that gathers more Mg. Binding energies in other hosts, and the charge levels, are unchecked. In 15 repeats, a cell with 1.8 times the atoms changed r²SCAN's binding by 0.025 eV (3%) on average, and by up to 0.08 eV (20%) for a charged dopant in GaAs. In 5, a longer line changed it by 0.016 eV (1%) on average. In 29 random cases, two searches from different seeds, one twice as wide and neither with exchanges of atoms, gave main values within 0.05 eV in 25. For a vacancy and an interstitial in SiC they differed by 0.6 and 0.7 eV (19 and 66%). In 6 cases the energy at some charge differed by over 0.1 eV, so the other charges and the levels are less sure. On 67 bindings in 14 semiconductors, r²SCAN in VASP differed by 0.024 eV (2%) on average, and at most by 0.18 eV (43%), for Cu in InP. That leaves out five in which VASP ended in another spin state, and those in which it gave no value. In 58 tests of r²SCAN, PBEsol and RPBE on small cells, these settings gave forces within 0.5% of those at 600 eV with the default cores.", "doubts": ["Some of these results are doubtful; see the notes after them."], "charge": {"at_the_core": 0, "in_the_perfect_crystal": 0}, "binding_energy_eV": {"r²SCAN": 0.7, "HSE06": 0.66, "dielectric-dependent r²SCAN hybrid": 0.69}, "agreement": "All find attraction. They span 0.04 eV, or 6% of their mean size.", "by_charge": {"+2": {"r²SCAN at the core": "leaves holes in a band", "r²SCAN in the perfect crystal": "not calculated"}, "0": {"r²SCAN at the core": "13 Si at 2.77–3.28 Å, 0.0 μB", "r²SCAN in the perfect crystal": "10 Si at 2.40–2.74 Å, 0.0 μB", "binding_eV": {"r²SCAN": 0.7, "HSE06": 0.66}}, "−2": {"r²SCAN at the core": "leaves electrons in a band", "r²SCAN in the perfect crystal": "not calculated"}}, "charge_levels": {"about": "Transitions between the charges that count, in eV above the perfect crystal's valence edge, so with no shallow, hydrogen-like ones. HSE06 has only the charges that r²SCAN makes stable in or near its gap, at the core or in the crystal. The core's are given only within the window in which the clean core stays neutral, as judged by the clean array's bands and by opening a bond to trap two carriers.", "r²SCAN": {"crystal's_gap": 0.77, "in_the_perfect_crystal": "none found", "window": [0.21, 0.54], "at_the_core": "none found", "binding_eV_with_the_Fermi_level_at_the_window's_ends": [0.7, 0.7]}, "HSE06": {"crystal's_gap": 1.15, "in_the_perfect_crystal": "none found", "window": [0.23, 0.93], "at_the_core": "none found", "binding_eV_with_the_Fermi_level_at_the_window's_ends": [0.66, 0.66]}}, "by_place": {"about": "r²SCAN's binding at each unlike place that it relaxed, with the charge 0 there and in the perfect crystal. ", "columns": ["x from the core's middle (Å)", "y", "the clean site's volume (% over the crystal's)", "nearest atoms", "binding (eV)"], "rows": [[0.0, -0.3, 5.0, "13 Si at 2.77–3.28 Å", 0.7], [0.0, -1.3, 9.2, "11 Si at 2.66–3.24 Å", 0.66], [-2.0, -4.6, 10.6, "10 Si at 2.46–2.91 Å", 0.23], [4.4, -0.6, 4.6, "10 Si at 2.40–2.91 Å", 0.09]]}, "structures_in_r²SCAN": {"about": "Of the main states. Atoms are given in Å from the guest, with z along the line, and at the core y normal to {001}. The crystal's nearest neighbours are 2.36 Å apart. An interstitial's clean site is the six nearest atoms of the clean cell. A Löwdin charge depends on its basis, and suits only a comparison of the two places.", "clean_core": {"period_ang": 3.85, "in_7.70_ang_of_line": {"rings_of_3_4_5_or_7_atoms": {"5": 4, "7": 4}, "atoms_without_their_four_usual_neighbours": {}}, "shortest_and_longest_bonds_ang": {"Si–Si": [2.27, 2.56]}, "least_and_greatest_bond_angle_deg": [96, 129]}, "at_the_core": {"ang_from_the_core's_middle": 0.3, "side": "level with its middle", "clean_site's_Voronoi_volume_percent_over_the_crystal's": 5.0, "electron's_potential_energy_at_the_clean_site_over_the_far_atoms'_eV": -0.03, "nearest_atoms": "13 Si at 2.77–3.28 Å", "host_atoms_that_moved_over_0.3_bonds": 0, "Lowdin_charge_e": 0.03, "moment_added_to_the_cell_muB": 0.0, "atoms": ["He 0.00 0.00 0.00", "Si -1.20 1.57 1.95", "Si 1.20 1.57 -1.95", "Si 1.19 1.57 1.95", "Si -1.19 1.57 -1.95", "Si -2.26 -1.61 0.00", "Si 2.26 -1.61 0.00", "Si 0.00 -2.85 0.00", "Si 1.69 2.78 0.00", "Si -1.69 2.78 0.00", "Si -2.64 -0.24 1.92", "Si -2.64 -0.24 -1.92", "Si 2.64 -0.24 1.92", "Si 2.64 -0.24 -1.92"]}, "in_the_perfect_crystal": {"nearest_atoms": "10 Si at 2.40–2.74 Å", "host_atoms_that_moved_over_0.3_bonds": 0, "Lowdin_charge_e": 0.06, "moment_added_to_the_cell_muB": 0.0, "relaxation_volume_from_the_cell's_pressure_ang3": 4.4, "atoms": ["He 0.00 0.00 0.00", "Si 2.27 0.80 0.00", "Si -1.13 0.80 -1.96", "Si -1.13 0.80 1.96", "Si 0.00 -2.41 0.00", "Si 1.12 1.58 -1.93", "Si 1.12 1.58 1.93", "Si 2.23 -1.58 0.00", "Si -1.12 -1.58 -1.93", "Si -1.12 -1.58 1.93", "Si -2.23 1.58 0.00"]}}, "notes_on_the_results": {"doubts": ["So whatever happens over about 5 Å from a core may owe more to the cell than to a lone dislocation."]}, "run_times": ["r²SCAN relaxation of the host alone in the dipole's cell, with a search for lower electronic states, in our DFT code (560 atoms): 302 s on 32 vCPUs (AMD EPYC).", "a search of a defect's sites and shapes, with the learned potential PET-MAD, 2 runs (560 to 576 atoms): 179 to 353 s each on 16 vCPUs (AMD EPYC).", "r²SCAN relaxation of the defect in the dipole's cell, with a search for lower electronic states, in our DFT code, 6 runs (561 atoms): 25 to 58 s each on one H100.", "relaxations with a learned potential, and not DFT, 6 runs (561 to 577 atoms): 9 to 16 s each on one shared H100.", "HSE06 single point of the defect in the dipole's cell, with a search for lower electronic states, in our DFT code (561 atoms): 44 s on one H100.", "HSE06 single point of the host alone in the dipole's cell, with a search for lower electronic states, in our DFT code (560 atoms): 49 s on one H100.", "r²SCAN relaxation of carriers that the clean core traps, in the dipole's cell, with a search for lower electronic states, in our DFT code, 2 runs (560 atoms): 529 to 591 s each on 32 vCPUs (AMD EPYC).", "dielectric-dependent r²SCAN hybrid single point of the defect in the dipole's cell, with a search for lower electronic states, in our DFT code (561 atoms): 56 s on one H100.", "dielectric-dependent r²SCAN hybrid single point of the host alone in the dipole's cell, with a search for lower electronic states, in our DFT code (560 atoms): 56 s on one H200.", "r²SCAN relaxation of the host alone in the perfect supercell, with a search for lower electronic states, in our DFT code (576 atoms): 321 s on 32 vCPUs (AMD EPYC).", "r²SCAN relaxation of the defect in the perfect supercell, with a search for lower electronic states, in our DFT code, 2 runs (577 atoms): 25 to 29 s each on one H100.", "HSE06 single point of the defect in the perfect supercell, with a search for lower electronic states, in our DFT code (577 atoms): 46 s on one H100.", "HSE06 single point of the host alone in the perfect supercell, with a search for lower electronic states, in our DFT code (576 atoms): 47 s on one H100.", "dielectric-dependent r²SCAN hybrid single point of the defect in the perfect supercell, with a search for lower electronic states, in our DFT code (577 atoms): 60 s on one H100.", "dielectric-dependent r²SCAN hybrid single point of the host alone in the perfect supercell, with a search for lower electronic states, in our DFT code (576 atoms): 56 s on one H200."]}